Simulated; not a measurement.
{"formula": "Cs2NaYBr6", "space_group": "Fm-3m", "property": "refractive index and optical absorption", "method": {"name": "r²SCAN+rVV10 by independent particles, moved to HSE06's gap, without excitons, local fields, phonons or spin–orbit coupling", "program": "dft", "known_error": "In our tests on 54 crystals with direct gaps over 1.2 eV, it missed the refractive index measured below the gap by 3% on average, while Abbe numbers were about a quarter too high, and absorption near the edge was often only half the measured."}, "notes": ["The onsets rest on HSE06's gap, which is too narrow in such halides, and leave out excitons, which lower a real edge and so take back part of that error. In our tests on five, that gap lay from 1.5 eV under the measured edge of absorption to 0.3 above it.", "The remaining notes are on the crystal's structure and ground state.", "The gap of a halide in r²SCAN+rVV10 is typically 25 to 35% too narrow, by our tests."], "caution": "Some of these results are doubtful; see the notes after them.", "structure": {"cell": {"a": 11.211}, "sites": [["Cs", "8c", 0.25, 0.25, 0.25], ["Na", "4a", 0, 0, 0], ["Y", "4b", 0.5, 0.5, 0.5], ["Br", "24e", 0.2532, 0, 0]], "relaxed_in": "r²SCAN+rVV10", "starting_structure": "a measured one from the Crystallography Open Database"}, "values": {"refractive_index_at_long_wavelengths": 1.75, "electronic_permittivity": 3.08, "refractive_index_at_589_nm": 1.79, "abbe_number": 33, "onset_of_direct_absorption_at_1_per_μm_eV": 5.61, "onset_above_band_gap_eV": 0.16, "onset_of_direct_absorption_at_10_per_μm_eV": 5.8, "direct_absorption_at_589_nm_per_μm": 0, "efficiency_of_an_ideal_solar_cell_0.5_μm_thick_by_direct_absorption_percent": 0.0}, "ground_state": {"method": "r²SCAN+rVV10", "program": "dft", "energy_above_hull_meV_per_atom": 0, "magnetic_order": "none"}, "notes_on_the_results": {"notes": ["Every transition is moved up by 0.76 eV, which makes the least direct gap 5.45 eV, as in HSE06. That is also its band gap.", "The transition across r²SCAN+rVV10's least direct gap, at Γ, is forbidden or nearly so: its Kane energy 2|p|²/m is under 0.01 eV. The first transition at that point whose mean Kane energy is 1 eV or more lies 0.25 eV higher.", "Up to 12 eV, the mean ε₂, smoothed, has peaks of 4.3 at 6.1 eV and 5.5 at 8.4 eV.", "Spin–orbit coupling, which is left out, narrows the least direct gap by 0.12 eV, and may move the onsets by as much."]}, "run_times": {"this_property": ["HSE06 single point with band energies (10 atoms, 16 k-points, bands at 2 k-points): 11 s on 16 vCPUs (AMD EPYC).", "r²SCAN+rVV10 single point with independent-particle optics, 2 runs (10 atoms, 4×4×4 k-mesh): 20 s (1 k-point for the optics, 38 empty bands) and 94 s (66 empty bands) on 4 vCPUs (AMD EPYC).", "Together these used 11 vCPU-minutes."]}}